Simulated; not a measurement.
{"formula": "Be2SeS", "space_group": "I-42d", "property": "pair of antisites", "of": {"defect": "S and Se on each other's sites", "charge": 0}, "method": {"name": "r²SCAN supercell, relaxed in a fixed cell", "program": "dft", "known_error": "It wasn't checked against measurement; in our tests larger cells changed it by up to 0.52 eV, and may change it by more where the two atoms aren't neighbours or leave their sites."}, "notes": ["Two nearby atoms of unlike elements, from among S and Se, were exchanged in a supercell of 64 atoms that repeats every 10.0 Å, and all atoms were relaxed in the fixed cell.", "Only the neutral defect was calculated, though in a crystal with a gap a charged one may cost less.", "The remaining notes are on the crystal's structure and ground state.", "The gap in r²SCAN is typically 20 to 30% too narrow, by our tests."], "caution": "Some of these results are doubtful; see the notes after them.", "values": {"energy_to_exchange_two_nearby_atoms_eV": 0.05}, "structure": {"cell": {"a": 5.015, "c": 10.022}, "sites": [["Be", "8d", 0.268, 0.25, 0.125], ["Se", "4a", 0, 0, 0], ["S", "4b", 0, 0, 0.5]], "relaxed_in": "r²SCAN", "starting_structure": "a calculated one from the Alexandria database"}, "ground_state": {"method": "r²SCAN", "program": "dft", "energy_above_hull_meV_per_atom": 10, "magnetic_order": "none"}, "notes_on_the_results": {"notes": ["The pair is S–Se (3.54 Å), whose exchange takes 0.05 eV.", "The mean distance to the atoms that were nearest to each site goes from 2.12 to 2.21 Å with Se on S's site (4 Be) and from 2.22 to 2.14 Å with S on Se's site (4 Be).", "The crystal's gap in r²SCAN is 3.27 eV, and the swap leaves no level deep in it, and no free electrons or holes.", "A learned potential (PET-OMat) gave DFT its first guess, and found no other low minimum by pushing the atoms around this pair, leaving aside any in which it goes back. The relaxation kept any symmetry that the pair has, which may be all that stops its atoms from going back."]}, "run_times": {"this_property": ["The learned potential PET-OMat, relaxations of a supercell with an antisite pair (64 atoms, 1 defect position): 23 s on 16 vCPUs (AMD EPYC).", "r²SCAN relaxation in a fixed cell, 2 runs (64 atoms, 9 k-points): 20 s (3 steps) and 26 s (4 steps) on 16 vCPUs (Intel Xeon).", "r²SCAN single point, 3 runs (64 atoms): from 11 s (16 k-points) to 46 s (9 k-points, spin-polarised) on 16 vCPUs, summing to 88 s.", "r²SCAN single point, 2 runs (8 atoms): 7 s (128 k-points) and 7 s (72 k-points) on 4 vCPUs (Intel Xeon).", "Together these used 43 vCPU-minutes.", "Its runs, timed or not, include those on the perfect crystal."]}}